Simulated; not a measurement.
{"formula": "CsBa2SnS4Cl", "space_group": "P2_1/c", "property": "relaxed structure and ground state", "method": {"name": "optB86b-vdW", "program": "VASP 6.6.1", "in_general": "The crystal is relaxed with density functional theory in VASP, a plane-wave PAW code, using optB86b-vdW, a nonlocal van der Waals functional, with spin. DFT starts from a learned potential's guess (PET-MAD or PET-OMat) where that lies near the starting structure, and from the starting structure too where the guess goes far. A few collinear magnetic orders are tried wherever a moment survives, and the relaxation keeps the starting symmetry unless such an order lowers it. All this is at 0 K, for perfectly ordered crystals, without zero-point energy, spin–orbit coupling or a Hubbard U. VASP gives the energies, forces and stresses, and our own optimiser moves the atoms and the cell, with the stress corrected for the finite cutoff."}, "values": {"volume_Å3_per_atom": 30.57, "density_g_per_cm3": 4.16, "formation_energy_eV_per_atom": -1.709, "band_gap_eV": 2.54, "least_direct_gap_eV": 2.54, "magnetic_order": "none"}, "structure": {"cell": {"a": 9.985, "b": 8.822, "c": 12.495, "beta": 90.82}, "sites": [["Cs", "4e", 0.0221, 0.084, 0.3275], ["Ba", "4e", 0.2471, 0.6039, 0.4773], ["Ba", "4e", 0.4805, 0.0934, 0.3211], ["Sn", "4e", 0.258, 0.1884, 0.5991], ["S", "4e", 0.0591, 0.173, 0.0571], ["S", "4e", 0.2825, 0.1284, 0.7869], ["S", "4e", 0.2846, 0.54, 0.9977], ["S", "4e", 0.4472, 0.1555, 0.0613], ["Cl", "4e", 0.2826, 0.672, 0.7263]], "relaxed_in": "optB86b-vdW", "starting_structure": "a measured one from the Crystallography Open Database", "before_relaxation": {"space_group": "P2_1/c", "cell": {"a": 9.946, "b": 8.793, "c": 12.532, "beta": 90.75}, "sites": [["Cs", "4e", 0.0214, 0.0842, 0.3283], ["Ba", "4e", 0.2477, 0.602, 0.4766], ["Ba", "4e", 0.4796, 0.0921, 0.3224], ["Sn", "4e", 0.2576, 0.1886, 0.5996], ["S", "4e", 0.0596, 0.1749, 0.0592], ["S", "4e", 0.2813, 0.1278, 0.7847], ["S", "4e", 0.2826, 0.5386, 0.9997], ["S", "4e", 0.4465, 0.1598, 0.0626], ["Cl", "4e", 0.2836, 0.6718, 0.726]]}}, "measured": ["Measured at 153 K: a = 9.946 Å, b = 8.793 Å, c = 12.532 Å and β = 90.75° (Li et al., Journal of Solid State Chemistry, 2015; COD 1561913). The relaxed volume is 0.4% larger. In the measured cell, the relaxed fractional coordinates put every atom within 0.05 Å of its measured place."], "notes_on_the_results": {"notes": ["Relaxed CsBa₂SnS₄Cl: space group P2_1/c, 36 atoms in the primitive cell, 30.57 Å³ per atom, 4.16 g/cm³", "Neighbours: Cs has 7 S at 3.49 to 3.99 Å, 2 Cl at 3.68 and 3.78 Å and 1 Sn at 3.81 Å. Ba1 has 6 S at 3.13 to 3.25 Å and 2 Cl at 3.18 and 3.73 Å. Ba2 has 6 S at 3.18 to 3.75 Å, 2 Cl at 3.20 and 3.27 Å and 1 Sn at 3.73 Å [1 more S at 4.19 Å]. Sn has 4 S (2 at 2.39, 1 at 2.40 and 1 at 2.41 Å) [SnS₄ tetrahedron, angles 104 to 114°]. S1 has 1 Sn at 2.39 Å, 2 Ba at 3.14 and 3.25 Å and 3 Cs (1 at 3.49, 1 at 3.60 and 1 at 3.99 Å). S2 and S3 have 1 Sn at 2.40 to 2.41 Å, 3 Ba at 3.16 to 3.37 Å and 2 Cs at 3.53 to 3.83 Å. S4 has 1 Sn at 2.39 Å and 4 Ba (3 at 3.13 to 3.30 and 1 at 3.75 Å). Cl has 4 Ba (3 at 3.18 to 3.27 and 1 at 3.73 Å) and 2 Cs at 3.68 and 3.78 Å.", "Formation energy: −1.709 eV per atom, from bcc Cs (space group Im-3m), bcc Ba (space group Im-3m), white Sn (space group I4_1/amd; optB86b-vdW puts this form 23 meV per atom lower than grey Sn), orthorhombic S₈ (space group Fddd) and Cl₂ molecules.", "Magnetism: no moments survive from a start with parallel spins.", "Band gap (optB86b-vdW): 2.54 eV, direct, at Γ."]}, "run_times": {"this_calculation": ["The learned potential PET-MAD, first guess at the structure, which DFT may not use (36 atoms): 11 s on 4 vCPUs (Intel Xeon).", "VASP, optB86b-vdW single point, 2 runs (36 atoms): 4.6 min (4 k-points, spin-polarised, light settings) and 9.4 min (24 k-points) on 32 vCPUs.", "The learned potential PET-OMat, finite-difference Hessian to precondition DFT's relaxation (36 atoms): 13 s on 4 vCPUs (Intel Xeon).", "VASP, optB86b-vdW relaxation (36 atoms, 4 k-points, 3 steps): 12 min on 32 vCPUs (Intel Xeon).", "VASP, optB86b-vdW single point with band energies (36 atoms, 12 k-points, bands at 72 k-points): 41 min on 32 vCPUs (AMD EPYC).", "Together these used 36 vCPU-hours."]}}